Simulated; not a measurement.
{"formula": "BaEuCu2Sb2", "space_group": "P-3m1", "property": "Mössbauer parameters", "of": {"nucleus": "151Eu"}, "method": {"name": "r²SCAN+rVV10", "program": "dft", "known_error": "In our tests its isomer shifts missed 26 measured ones by 1.3 mm/s on average, of a range of 14."}, "notes": ["The parameters are for atoms at rest. Velocities are for the γ ray of 21.54 keV. The coupling is eQVzz, for the ground level's tabulated quadrupole moment Q of +903 mb (Stone, IAEA, INDC(NDS)-0833, 2021).", "The isomer shift is against EuF₃, from the density at the nucleus by a straight line that is fitted to the measured shifts of 26 sites. It spreads the shifts of Eu(II) about half as widely again as they are measured. For Eu(III) it has held only in oxides and a fluoride. Beside Cl and Br, r²SCAN left that ion partly divalent, and its shift 4 mm/s too low. We haven't compared this nucleus's calculated couplings with measured ones.", "Spin–orbit coupling is left out, which can move the gradients at and beside Eu and Sb. In our tests it moved some heavy elements' by next to nothing, and Bi's in Bi₂Se₃ by over half.", "The gradients are those of the magnetic state, whose order, uneven filling of the orbitals or slight distortion can give a site a gradient or an asymmetry that the structure's symmetry forbids.", "In a metal, Eu that is really trivalent or of intermediate valence can come out too nearly divalent, with a shift that is several mm/s too low.", "The remaining notes are on the crystal's structure and ground state.", "r²SCAN can make the volume of a compound of divalent Eu 5% too small."], "caution": "The crystal's structure or ground state is in some doubt; see the notes after the results.", "values": {"sites": {"Eu": {"isomer_shift_mm_per_s": -10.3, "quadrupole_coupling_mm_per_s": -0.68, "Vzz_1e21_V_per_m2": -0.54, "asymmetry": 0, "Vzz_axis": "along c"}}}, "structure": {"cell": {"a": 4.511, "c": 8.964}, "sites": [["Ba", "1a", 0, 0, 0], ["Eu", "1b", 0, 0, 0.5], ["Cu", "2d", "1/3", "2/3", 0.2788], ["Sb", "2d", "1/3", "2/3", 0.7322]], "relaxed_in": "r²SCAN+rVV10", "starting_structure": "a calculated one from the Open Quantum Materials Database"}, "ground_state": {"method": "r²SCAN+rVV10", "program": "dft", "energy_above_hull_meV_per_atom": 0, "magnetic_order": "ferromagnetic", "kind_of_order_is_decided_in_this_method": false}, "notes_on_the_results": {"notes": ["No hyperfine field is given, since in our tests at Eu and Gd its contact part was 3 to 8 times the whole measured field.", "The remaining notes are on the crystal's structure and ground state.", "The magnetic order is undecided, since the lowest states are too close to rank with confidence.", "r²SCAN puts europium's filled 4f states too high, which often closes a gap, and then makes its magnetic order unreliable. In that functional the crystal's electrons nearly fill whole bands, so the real one may well be a semiconductor.", "Spin–orbit coupling takes the ground state's density of states at the Fermi level from 0.18 to 0.32 per eV per atom.", "r²SCAN+rVV10 can choose the wrong magnetic order in a metal."]}, "run_times": {"this_property": ["r²SCAN+rVV10 single point with electric field gradients, 2 runs (6 atoms, spin-polarised): 62 s (1,344 k-points) and 83 s (2,916 k-points) on 16 vCPUs (Intel Xeon)."]}}